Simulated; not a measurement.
{"formula": "LaSc2Ga", "space_group": "P4/mmm", "property": "relaxed structure and formation energy", "method": {"name": "r²SCAN", "program": "dft", "known_error": "On alloys and other crystals with few anions or none in our tests, it missed measured formation enthalpies by 0.05 eV per atom and volumes by 1.5% on average. Its competing phases and elements may have used any of our builds. Put on one zero, their energies agreed within 0.13 meV per atom in nine of ten, but about one magnetic run in fifty ended in another state."}, "notes": ["A learned potential took the relaxation's first steps, and DFT finished it. No distortion of lower symmetry was looked for, except any that an order of spins or orbitals brings, so the crystal may be unstable against one.", "The hull is built from a list of measured and predicted phases of these elements, in the same method. Most of those were relaxed by a learned potential and then loosely by DFT, which in a few left the potential's cell as it was.", "In our tests the cohesive energies of 22 transition metals missed by 0.4 eV per atom on average, and a compound carries its elements' errors in proportion.", "The states at the Fermi level are averaged over about 0.1 eV.", "The formation energy is relative to double hcp La, hcp Sc (ferromagnetic in r²SCAN, unlike the real metal; the moments lower that metal by about 40 meV per Sc atom) and α-Ga.", "Our list of phases has no other structure of this formula, so none was compared."], "caution": "Some of these results are doubtful; see the notes after them.", "structure": {"cell": {"a": 3.402, "c": 8.431}, "sites": [["La", "1a", 0, 0, 0], ["Sc", "2h", 0.5, 0.5, 0.3039], ["Ga", "1b", 0, 0, 0.5]], "relaxed_in": "r²SCAN", "before_relaxation": {"source": "a calculated one from the Alexandria database", "space_group": "P4/mmm", "cell": {"a": 3.379, "c": 8.57}, "sites": [["La", "1a", 0, 0, 0], ["Sc", "2h", 0.5, 0.5, 0.303], ["Ga", "1b", 0, 0, 0.5]]}}, "values": {"formation_energy_eV_per_atom": -0.301, "energy_above_hull_meV_per_atom": 106, "cohesive_energy_eV_per_atom": 4.01, "band_gap_eV": 0.0, "states_at_fermi_level_per_eV_per_atom": 0.67, "unenhanced_sommerfeld_coefficient_mJ_per_K2_per_mol_of_atoms": 1.58, "density_g_per_cm3": 5.08, "volume_Å3_per_atom": 24.4, "magnetic_order": "antiferromagnetic", "kind_of_order_is_decided_in_this_method": false, "net_moment_μB_per_formula_unit": 0.0, "dimensions_of_bonding": 3, "is_polar": false, "nearest_neighbours_Å": {"Sc–Ga": 2.92, "La–La": 3.4}, "neighbours": {"La": "4 La at 3.40 Å and 8 Sc at 3.51 Å [cuboctahedron]", "Sc": "4 Ga at 2.92 Å, 5 Sc (1 at 3.31 and 4 at 3.40 Å) and 4 La at 3.51 Å", "Ga": "8 Sc at 2.92 Å [cube]"}, "shortest_distances_of_other_pairs_Å": {"Ga–Ga": 3.4}, "lowest_mixture_of_other_formulas": [{"formula": "LaScGa", "space_group": "Pnma", "share_of_atoms": 0.75, "formation_energy_eV_per_atom": -0.542, "structure_is_by_analogy": true}, {"formula": "Sc", "share_of_atoms": 0.25}], "energy_above_that_mixture_meV_per_atom": 106}, "notes_on_the_results": {"notes": ["The magnetic order is undecided, since the lowest states are too close to rank with confidence. DFT often gives a metal weak moments that the real one lacks, so this one's may not be real."]}, "run_times": {"relaxation_and_ground_state": ["The learned potential PET-MAD, first guess at the structure, which DFT may not use (4 atoms): 11 s on 4 vCPUs (Intel Xeon).", "r²SCAN single point, 12 runs: from 6 s (4 atoms, 432 k-points, light settings) to 39 s (4 atoms, 432 k-points, spin-polarised, light settings) on 4 vCPUs (Intel Xeon), summing to 3.8 min.", "r²SCAN single point (8 atoms, 1,156 k-points, spin-polarised): 36 s on 16 vCPUs (Intel Xeon).", "r²SCAN relaxation (4 atoms, 384 k-points, 5 steps): 12 s on 4 vCPUs (Intel Xeon).", "r²SCAN relaxation, 3 runs: from 9 s (4 atoms, 2,312 k-points, 5 steps) to 44 s (8 atoms, 256 k-points, spin-polarised, 8 steps) on 16 vCPUs (Intel Xeon), summing to 63 s.", "r²SCAN single point with band energies (8 atoms, 1,156 k-points, bands at 126 k-points, spin-polarised): 40 s on 16 vCPUs (Intel Xeon).", "Together these used 54 vCPU-minutes."]}}